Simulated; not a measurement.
{"film": "amorphous InGaZnO₄", "defect": "an oxygen vacancy", "method": "Plane-wave PAW DFT in VASP 6.6.1, with the potentials In_d, Ga_d_GW, Zn, O and H, at 450 eV, in a periodic amorphous cell of about 72 metal atoms, made self-consistent at the one k-point (¼, ¼, ¼). Each run begins with a rough one in PBEsol, which in a charged cell gives a BRMIX warning, as it starts from neutral atoms. Every run is a single point at a structure that r²SCAN relaxed in our DFT code, in a cell that a learned potential had quenched. A defect's structure is a minimum from a search about one site. It needn't be the lowest there, nor its charge the stable one. The cell has one defect for about 100 O, and a uniform background cancels any charge. Its O are matched to the perfect film's by the least movement, which also names any vacant site, and a distance from the defect is from the nearest of that site and its H. r²SCAN and LAK are meta-GGAs, and HSE06 is a screened hybrid. A quadrupole coupling, as NMR sees it, is C_Q = eQV_zz/h, where V_zz is the largest principal value in size of the electric field gradient at the nucleus, with the atoms at rest and no spin. η is that tensor's asymmetry, from 0 to 1, and near 1 the sign of C_Q means little. Q is 2.85783 for ²H, −25.58 for ¹⁷O, 772 for ¹¹⁵In, 107 for ⁷¹Ga and 122 for ⁶⁷Zn, in mb (Pyykkö, Mol. Phys. 116, 1328, 2018), the last good to 8%. The cores are frozen, so their polarisation is left out. The atoms described are any H, any hydroxyl's O, the nearest metal to any H on metal and, where electrons are trapped, the nearby metal or pair of metals whose spheres gain most s electrons in r²SCAN. Beside an H, those must also match the metals that hold the electrons in our DFT code. If that leaves no O or no metal, the most changed one is added, which is that within 4 Å whose 1s level the defect moves most, up or down. In, Ga and Zn count as bonded to O within 2.65, 2.35 and 2.5 Å, and to H within 2.45, 2.2 and 2.25, and H to O within 1.3.", "film's_making": "The film is modelled by 8 cubic, periodic and stoichiometric cells of 168 atoms, with no surface and no hydrogen of their own. A learned potential cooled each from a melt, at 10 K/ps from 1,900 to 700 K, at no pressure. r²SCAN relaxed the cells to zero pressure, though a cube keeps a shear stress of about 1 GPa, and aged them: it put a vacancy (neutral, and +2) or a proton at each O, or a hydride beside each metal atom, relaxed, undid that and relaxed again, and kept any form that was over 0.04 eV lower with no O–O or metal–metal bond. A wider search can still find lower ones. A sputtered or ALD film isn't made so, and its structure may differ.", "known_errors": "Against PySCF's r²SCAN with all electrons in 11 small molecules, the gradients at In, Ga and Zn were on average 10 to 12% too small with the usual potentials, and 2 to 4% with semicore ones, which free the next s and p shells. With either they were about 4% too small at O, and 3% too large at H. In four cells of amorphous InGaZnO₄, semicore potentials raised In's by 10%, Ga's by 9% and Zn's by 4%. No value here is corrected for that. In five defects' cells with the usual potentials, a cutoff of 600 eV or four k-points moved an element's in r²SCAN by under 1% on average. No larger cell was tried, and no second code has repeated a film.", "lab_check": "Against seven measured couplings of Zn, Ga and O in crystalline oxides and hydroxides, r²SCAN's median miss was 20%, which misses our bar of 15%, LAK's 20% and HSE06's 18%. r²SCAN's were 20 to 26% too small at three Ga, 43% at the one Zn, and up to 17% too large at three O. With semicore potentials, which we tried afterwards, its median miss was 18%. We found none at In or H, or in a film.", "series": "Quadrupole couplings: oxygen vacancies in amorphous InGaZnO₄", "cell": {"name": "cell 1, site 77", "atoms_with_no_defect": "In24 Ga24 Zn24 O96", "side_Å": 12.93, "film's_density_g/cm³": 5.84}, "charge": "0", "metals_about_the_vacant_site_in_the_perfect_film": "In2Zn2", "atoms_within_4_Å_of_the_defect_or_described_below,_by_their_numbers_in_this_cell,_xyz_in_Å": "the vacant site: 0.00 0.00 0.00; In 7: -0.39 -0.52 -1.23; Zn 68: 0.82 -1.16 1.18; O 144: -1.43 1.56 -0.83; In 8: -1.76 1.08 1.29; O 157: -0.60 -0.31 2.47; O 82: 2.22 0.69 1.30; Zn 69: 1.37 2.31 0.72; O 129: -0.56 -2.72 1.00; O 95: -0.45 2.74 1.33; O 101: -1.44 -0.19 -3.02; O 135: -3.26 -0.30 0.68; O 108: 1.25 3.03 -1.06; O 159: 2.40 -2.09 -1.50; O 90: 3.14 0.97 -1.54; O 142: 2.32 -2.44 1.41; In 15: -0.78 3.59 -0.94; Zn 49: -2.44 1.51 -2.50; O 127: -2.58 -2.52 -1.50; In 0: -1.42 -2.37 2.87", "about_this_form": ["In r²SCAN this form's highest filled level lies 0.3 to 0.7 eV under the conduction edge. "], "nuclei": [{"nucleus": "¹⁷O of atom 127", "is": "the most changed O within 4 Å", "neighbours_(and_how_many_O_each_metal_has)": "Zn at 1.92 Å (4 O), In at 2.08 Å (5 O), In at 2.08 Å (5 O)", "from_the_defect_Å": 3.91, "in_the_perfect_film": "Zn at 1.98 Å (4 O), In at 2.09 Å (5 O), In at 2.16 Å (5 O), In at 2.16 Å (5 O)", "moved_from_there_Å": 0.05, "in_the_perfect_film_in_r²SCAN": {"C_Q_MHz": -2.24, "η": 0.87}, "C_Q_MHz": {"r²SCAN": -2.92, "LAK": -2.71, "HSE06": -3.12}, "η": {"r²SCAN": 0.46, "LAK": 0.41, "HSE06": 0.46}}, {"nucleus": "¹¹⁵In of atom 7", "is": "a metal with a share of the trapped electrons", "neighbours": "O at 2.09 and 2.35 Å; nearest metal Zn at 2.77 Å", "from_the_defect_Å": 1.39, "in_the_perfect_film": "O at 2.04, 2.11, 2.16, 2.22 and 2.29 Å; nearest metal In at 3.13 Å", "moved_from_there_Å": 1.01, "s_electrons_gained_in_r²SCAN": 0.34, "in_the_perfect_film_in_r²SCAN": {"C_Q_MHz": 272, "η": 0.85}, "C_Q_MHz": {"r²SCAN": -588, "LAK": -589, "HSE06": -612}, "η": {"r²SCAN": 0.48, "LAK": 0.47, "HSE06": 0.47}}], "other_atoms_within_4_Å": {"columns": "the atom (and its neighbours), its distance from the defect in Å, C_Q in MHz in the perfect film in r²SCAN, the same here in r²SCAN, LAK and HSE06, and η here in r²SCAN", "rows": ["Zn 68 (4 O, was 5 O) 1.84 -22.7 17.3 17.3 17.0 0.76", "O 144 (In3Zn, was In2Zn2) 2.27 -2.95 -3.66 -3.50 -3.86 0.77", "In 8 (5 O, was 6 O) 2.44 -133 208 206 220 0.94", "O 157 (In3Zn) 2.56 -1.92 2.19 2.04 2.33 0.09", "O 82 (GaZn3) 2.66 -3.39 -2.73 -2.66 -2.83 0.68", "Zn 69 (4 O) 2.78 -20.4 28.7 29.2 29.4 0.56", "O 129 (InGaZn, was In2GaZn) 2.95 4.51 4.80 4.48 4.97 0.87", "O 95 (In3Zn) 3.08 -2.09 -2.25 -2.03 -2.42 0.80", "O 101 (In2Zn) 3.34 3.34 -2.28 -2.16 -2.39 0.42", "O 135 (InGaZn) 3.35 4.85 4.40 4.02 4.63 0.79", "O 108 (InGaZn) 3.45 5.27 5.73 5.35 5.92 0.64", "O 159 (InGa2) 3.51 4.86 5.43 5.22 5.63 0.34", "O 90 (InGaZn) 3.63 4.29 4.85 4.55 5.01 0.78", "O 142 (InGaZn) 3.65 5.01 5.09 4.72 5.34 0.24", "In 15 (6 O) 3.79 266 230 229 242 0.27", "Zn 49 (4 O) 3.81 29.9 36.1 36.7 36.1 0.23", "In 0 (6 O) 3.99 -135 -174 -174 -184 0.89"]}, "run_times": ["r²SCAN ground state, with core levels and field gradients, in VASP, 2 runs (167 to 168 atoms): 528 to 577 s each on 16 vCPUs (AMD EPYC).", "LAK ground state, with core levels and field gradients, in VASP (167 atoms): 626 s on 16 vCPUs (Intel Xeon).", "HSE06 ground state, with core levels and field gradients, in VASP (167 atoms): 2,764 s on 16 vCPUs (Intel Xeon)."]}